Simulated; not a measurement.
{"material": "GaN with Mg on 12.5% of the cation sites and Ge on 12.5% of the cation sites, stress-free", "series": ["GaN with 6 Mg on cation sites and 6 X on cation sites, in a cell of 48 formula units, stress-free: the element X changes", "GaN with 6 X on cation sites and 6 Ge on cation sites, in a cell of 48 formula units, stress-free: the element X changes", "GaN with n Mg on cation sites and n Ge on cation sites, in a cell of 48 formula units, stress-free: the number n changes"], "method": "Plane-wave PAW DFT in our DFT code, with static nuclei, in a neutral periodic cell of 48 formula units, Ga36Mg6Ge6N48. Structures were searched with the learned potential PET-MAD, which also proposed the steps, and relaxed on r²SCAN+rVV10's forces at the k-point (¼, ¼, ¼). Values in r²SCAN, PBEsol and LDA are each relaxed again in that functional, on its own lattice, and HSE06's are single points on the r²SCAN+rVV10 structures. Energies, gaps and charges are taken on four k-points that include Γ, after a search for lower electronic states, which also tries spin in the main method, and in the others if the gap is narrow. A gap is between the last filled and the first empty level there, a defect's included. The smooth cutoff is centred at 570 eV, or 510 eV in HSE06. The cell's size and c/a are free, and it keeps its hexagonal or cubic shape. The cations are in one fixed quasi-random arrangement. Coordinations are Hoppe's effective ones, with their weighted bond lengths. The layered structure is the wurtzite's own cell, relaxed with each column's mean buckling held at zero, so it needn't be a minimum. Rock salt and zinc blende have a quasi-random arrangement of their own. Two cells' levels are lined up by the mean electrostatic potential at their N atoms. There is no vibrational, surface or interface energy.", "known_errors": ["The checks against measurements give mean differences, for r²SCAN+rVV10 unless another method is named. Our marks were set beforehand. A value's is in brackets, and changes between compositions or stresses have to be within 50% of their size, with 80% going the right way.", "The lattice constant a, against AlScN and GaScN films: 0.8% off on 13 values (mark 1%); the changes are 31% off; 9 of 9 go the right way. This met our marks.", "The ratio c/a, against AlScN, AlBN, GaScN and ZnMgO films: 0.9% off on 20 values (mark 1.5%); the changes are 33% off; 12 of 12 go the right way. This met our marks.", "The HSE06 gap, against AlScN, AlBN, AlYN and ZnMgO films: 12% off on 13 values (mark 10%); the changes are 39% off; 7 of 8 go the right way. This missed our marks.", "The dopant's share past which rock salt is lower than wurtzite, against where it first appears in films: 33% off on 4 values (mark 25%). This missed our marks. It's 49% against 35 to 40% in AlScN, 37% against 58% in ZnMgO, and 19% against 30% in AlCrN.", "Other dopants weren't checked, nor the effects of vacancies or strain.", "VASP's r²SCAN+rVV10 differs by 1% on 7 energies (of 339 meV per formula unit on average).", "In undoped crystals, on 33 energies (of 350 meV per formula unit on average), the differences from the RPA are 3% for r²SCAN+rVV10, 5% for r²SCAN, 9% for PBEsol, 6% for LDA and 4% for HSE06.", "A doped cell's stress-free phases are searched twice, the second time harder. So a lower form may remain.", "Another quasi-random arrangement of the dopants changed 36 energies between phases by 5% on average, and 27 meV per formula unit at most."], "energy_over_the_wurtzite_phase_meV_per_formula_unit": {"layered hexagonal (held flat)": {"r²SCAN+rVV10": 414.4, "r²SCAN": 422.7, "PBEsol": 391.0, "LDA": 403.8, "HSE06": 419.5, "methods_agree_on_the_sign": "yes"}, "rock salt": {"r²SCAN+rVV10": 701.6, "r²SCAN": 755.4, "PBEsol": 662.7, "LDA": 672.2, "HSE06": 764.7, "methods_agree_on_the_sign": "yes"}, "zinc blende": {"r²SCAN+rVV10": -10.5, "r²SCAN": -10.0, "PBEsol": -11.2, "LDA": -12.8, "HSE06": -6.2, "methods_agree_on_the_sign": "yes"}}, "lowest_of_these": {"r²SCAN+rVV10": "zinc blende", "r²SCAN": "zinc blende", "PBEsol": "zinc blende", "LDA": "zinc blende", "HSE06": "zinc blende"}, "changes": {"from": "GaN, stress-free", "the layered hexagonal (held flat) phase's energy over the wurtzite phase's, in meV per formula unit": {"r²SCAN+rVV10": -75.8, "r²SCAN": -72.7, "PBEsol": -77.1, "LDA": -83.2, "HSE06": -70.2, "methods_agree_on_the_sign": "yes"}, "the rock salt phase's energy over the wurtzite phase's, in meV per formula unit": {"r²SCAN+rVV10": -189.7, "r²SCAN": -191.7, "PBEsol": -197.8, "LDA": -208.4, "HSE06": -190.4, "methods_agree_on_the_sign": "yes"}, "the zinc blende phase's energy over the wurtzite phase's, in meV per formula unit": {"r²SCAN+rVV10": -24.2, "r²SCAN": -24.0, "PBEsol": -22.8, "LDA": -23.6, "HSE06": -25.1, "methods_agree_on_the_sign": "yes"}, "the wurtzite phase's gap, in eV": {"r²SCAN+rVV10": -0.68, "r²SCAN": -0.67, "PBEsol": -0.67, "LDA": -0.71, "HSE06": -0.67, "methods_agree_on_the_sign": "yes"}, "the wurtzite phase's last filled and first empty levels, in eV": {"HSE06": [0.39, -0.29]}}, "phases": {"wurtzite": {"search": "PET-MAD relaxed 51 starts, of which 51 kept this phase, and r²SCAN+rVV10 refined 2.", "r²SCAN+rVV10": {"a_A": 3.193, "c_A": 5.182, "c_over_a": 1.623, "mean_u": 0.3777, "least_and_most_buckling_of_a_column_A": [0.54, 0.7], "volume_per_cation_site_A3": 22.87, "by_element": {"Ga": {"coordination": 3.9, "bond_A": 1.942, "bader_charge_e": 1.66}, "Ge": {"coordination": 3.9, "bond_A": 1.88, "bader_charge_e": 2.06}, "Mg": {"coordination": 4.0, "bond_A": 2.036, "bader_charge_e": 1.7}, "N": {"coordination": 3.9, "bond_A": 1.942, "bader_charge_e": -1.72}}}, "r²SCAN": {"a_A": 3.2, "c_A": 5.193}, "PBEsol": {"a_A": 3.2, "c_A": 5.195}, "LDA": {"a_A": 3.17, "c_A": 5.149}, "gap_eV": {"r²SCAN+rVV10": 1.69, "r²SCAN": 1.69, "PBEsol": 1.22, "LDA": 1.42, "HSE06": 2.59}}, "layered hexagonal (held flat)": {"r²SCAN+rVV10": {"a_A": 3.332, "c_A": 4.603, "c_over_a": 1.381, "mean_u": 0.5, "least_and_most_buckling_of_a_column_A": [0.0, 0.0], "volume_per_cation_site_A3": 22.13, "by_element": {"Ga": {"coordination": 3.7, "bond_A": 1.954, "bader_charge_e": 1.7}, "Ge": {"coordination": 4.1, "bond_A": 1.912, "bader_charge_e": 2.1}, "Mg": {"coordination": 4.2, "bond_A": 2.074, "bader_charge_e": 1.71}, "N": {"coordination": 3.7, "bond_A": 1.958, "bader_charge_e": -1.75}}}, "r²SCAN": {"a_A": 3.333, "c_A": 4.638}, "PBEsol": {"a_A": 3.341, "c_A": 4.615}, "LDA": {"a_A": 3.311, "c_A": 4.57}, "gap_eV": {"r²SCAN+rVV10": 1.54, "r²SCAN": 1.5, "PBEsol": 1.06, "LDA": 1.3, "HSE06": 2.37}, "last_filled_and_first_empty_levels'_shifts_from_the_wurtzite_phase_eV": {"HSE06": [0.27, 0.05]}}, "rock salt": {"search": "PET-MAD relaxed 51 starts, of which 51 kept this phase, and r²SCAN+rVV10 refined 2.", "r²SCAN+rVV10": {"a_A": 4.216, "volume_per_cation_site_A3": 18.74, "by_element": {"Ga": {"coordination": 5.9, "bond_A": 2.104, "bader_charge_e": 1.75}, "Ge": {"coordination": 5.9, "bond_A": 2.036, "bader_charge_e": 2.12}, "Mg": {"coordination": 6.0, "bond_A": 2.175, "bader_charge_e": 1.72}, "N": {"coordination": 5.9, "bond_A": 2.101, "bader_charge_e": -1.79}}}, "r²SCAN": {"a_A": 4.225}, "PBEsol": {"a_A": 4.229}, "LDA": {"a_A": 4.19}, "gap_eV": {"r²SCAN+rVV10": 1.33, "r²SCAN": 1.31, "PBEsol": 0.77, "LDA": 0.81, "HSE06": 2.07}, "last_filled_and_first_empty_levels'_shifts_from_the_wurtzite_phase_eV": {"HSE06": [-0.24, -0.76]}}, "zinc blende": {"search": "PET-MAD relaxed 51 starts, of which 51 kept this phase, and r²SCAN+rVV10 refined 2.", "r²SCAN+rVV10": {"a_A": 4.504, "volume_per_cation_site_A3": 22.84, "by_element": {"Ga": {"coordination": 4.0, "bond_A": 1.944, "bader_charge_e": 1.65}, "Ge": {"coordination": 3.9, "bond_A": 1.876, "bader_charge_e": 2.05}, "Mg": {"coordination": 4.0, "bond_A": 2.036, "bader_charge_e": 1.69}, "N": {"coordination": 3.9, "bond_A": 1.943, "bader_charge_e": -1.7}}}, "r²SCAN": {"a_A": 4.514}, "PBEsol": {"a_A": 4.514}, "LDA": {"a_A": 4.473}, "gap_eV": {"r²SCAN+rVV10": 1.91, "r²SCAN": 1.9, "PBEsol": 1.43, "LDA": 1.64, "HSE06": 2.81}, "last_filled_and_first_empty_levels'_shifts_from_the_wurtzite_phase_eV": {"HSE06": [-0.25, -0.03]}}}, "r²SCAN+rVV10_structure_of_the_wurtzite_phase": {"cell_A": [[9.578, 0.0, 0.0], [0.0, 11.059, 0.0], [0.0, 0.0, 10.363]], "fractional_positions": {"Ga": "0.9989 0.9964 0.9990; 0.1692 0.2502 0.9984; 0.0019 0.1657 0.2508; 0.1651 0.4134 0.2519; 0.0018 0.9988 0.5021; 0.1682 0.2479 0.5032; 0.0009 0.1667 0.7489; 0.1655 0.4151 0.7455; 0.0006 0.4982 0.9971; 0.9971 0.6659 0.2529; 0.1681 0.9217 0.2531; 0.9997 0.5016 0.5040; 0.1605 0.7534 0.5035; 0.9997 0.6678 0.7481; 0.1680 0.9149 0.7489; 0.3324 0.1651 0.2504; 0.4985 0.4156 0.2513; 0.4986 0.2471 0.5047; 0.3305 0.4995 0.9987; 0.5007 0.7501 0.9935; 0.5015 0.9230 0.2533; 0.5043 0.7540 0.5028; 0.4983 0.9140 0.7517; 0.8338 0.2504 0.9964; 0.6659 0.1648 0.2514; 0.6654 0.9995 0.5032; 0.8332 0.2452 0.5029; 0.6629 0.1683 0.7476; 0.8327 0.4159 0.7477; 0.6690 0.4991 0.9960; 0.8312 0.7531 0.9960; 0.8307 0.9217 0.2540; 0.6669 0.5002 0.5038; 0.8353 0.7532 0.5029; 0.6687 0.6672 0.7473; 0.8345 0.9181 0.7509", "Ge": "0.1678 0.7491 0.9969; 0.4988 0.2541 0.9988; 0.3337 0.6639 0.2503; 0.3309 0.4980 0.5020; 0.8354 0.4150 0.2524; 0.6688 0.6667 0.2529", "Mg": "0.3368 0.9994 0.9938; 0.3336 0.0001 0.5021; 0.3351 0.1653 0.7484; 0.5005 0.4163 0.7469; 0.3330 0.6689 0.7461; 0.6655 0.0003 0.9956", "N": "0.9987 0.9995 0.1883; 0.1651 0.2518 0.1882; 0.0001 0.1671 0.4373; 0.1683 0.4214 0.4383; 0.0004 0.0012 0.6894; 0.1583 0.2532 0.6867; 0.0009 0.1653 0.9403; 0.1657 0.4181 0.9379; 0.9943 0.4973 0.1908; 0.1710 0.7441 0.1863; 0.9975 0.6646 0.4372; 0.1587 0.9113 0.4350; 0.9980 0.5010 0.6897; 0.1574 0.7510 0.6860; 0.0043 0.6664 0.9444; 0.1597 0.9051 0.9419; 0.3339 0.9987 0.1942; 0.5022 0.2535 0.1850; 0.3331 0.1768 0.4341; 0.4954 0.4231 0.4379; 0.3322 0.9911 0.6969; 0.5070 0.2483 0.6835; 0.3402 0.1792 0.9474; 0.4996 0.4181 0.9512; 0.3312 0.5036 0.1922; 0.5011 0.7396 0.1928; 0.3320 0.6616 0.4328; 0.5081 0.9118 0.4362; 0.3255 0.4980 0.6758; 0.5095 0.7488 0.6838; 0.3271 0.6659 0.9483; 0.5027 0.9061 0.9359; 0.6679 0.0016 0.1931; 0.8331 0.2572 0.1897; 0.6669 0.1682 0.4371; 0.8339 0.4154 0.4330; 0.6689 0.0005 0.6908; 0.8340 0.2500 0.6892; 0.6611 0.1803 0.9395; 0.8353 0.4177 0.9388; 0.6737 0.5022 0.1941; 0.8271 0.7478 0.1902; 0.6698 0.6649 0.4319; 0.8338 0.9171 0.4407; 0.6758 0.5042 0.6854; 0.8346 0.7508 0.6891; 0.6685 0.6628 0.9397; 0.8398 0.9132 0.9366"}}, "run_times": ["one phase's search with PET-MAD, and its r²SCAN+rVV10 relaxations in our DFT code, 6 runs (96 atoms): 100 to 185 s each on 8 vCPUs (AMD EPYC 9755, Intel Xeon).", "one route's r²SCAN+rVV10 relaxations and elastic bands in our DFT code, with starts and steps from PET-MAD (96 atoms): 965 s on 8 vCPUs (AMD EPYC 9755).", "r²SCAN+rVV10 single points in our DFT code, with a search for lower electronic states and Bader charges (96 atoms): 570 s on 8 vCPUs (AMD EPYC 9755).", "the phases, bands and saddle relaxed again in r²SCAN, in our DFT code, with steps from PET-MAD (96 atoms): 653 s on 8 vCPUs (AMD EPYC 9755).", "r²SCAN single points in our DFT code, with a search for lower electronic states (96 atoms): 128 s on 8 vCPUs (AMD EPYC 9755).", "the phases, bands and saddle relaxed again in PBEsol, in our DFT code, with steps from PET-MAD (96 atoms): 434 s on 8 vCPUs (AMD EPYC 9755).", "PBEsol single points in our DFT code, with a search for lower electronic states (96 atoms): 104 s on 8 vCPUs (AMD EPYC 9755).", "the phases, bands and saddle relaxed again in LDA, in our DFT code, with steps from PET-MAD (96 atoms): 489 s on 8 vCPUs (AMD EPYC 9755).", "LDA single points in our DFT code, with a search for lower electronic states (96 atoms): 116 s on 8 vCPUs (AMD EPYC 9755).", "HSE06 single points in our DFT code, with a search for lower electronic states (96 atoms): 57 s on one H100."]}